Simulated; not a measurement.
{"step": "Co(CO)4* → Co(CO)3* + CO*", "covered_by": "Co*, 16 in the cell, or 17.6 a nm²", "face": "CoAl(110)", "about": "Part of a network of reactions for the thermal atomic layer deposition of CoAl on itself. The slab was cut from the crystal at rev-vdW-DF2's lattice (a = 2.839 Å), and is 6.2 Å thick, with its lowest 50% of atoms held and Al and Co outermost. It's the face that NiAl and RhAl have lowest in rev-vdW-DF2, and its surface energy is 5% above that of CoAl's own lowest, (210), at the middle of the film's range of chemical potentials. In rev-vdW-DF2's tests of this slab with Cl, CO and an adatom, a finer k-mesh than the energies' moved an energy of adsorption by up to 0.02 eV (0.8%), a wider cell (where the site was the same) by 0.006 eV (0.3%), and more held layers by 0.04 eV (1.9%), where the percentages are of those energies' mean size. The clean slab has no moment in rev-vdW-DF2, but r²SCAN+rVV10 has a magnetic state that is 41 meV an atom lower, which isn't used.", "method": "Plane-wave PAW DFT in our DFT code. rev-vdW-DF2 made the structures and vibrations, from starts that learned potentials proposed, and r²SCAN+rVV10, optB88-vdW and RPBE are single points on those structures. optB88-vdW is close kin to rev-vdW-DF2, so their agreement shows little. RPBE has no dispersion, so it binds large fragments too weakly, to the slab and to each other. A star marks what is adsorbed. Energies are electronic, with no zero-point energy unless they say so. PET-MAD ran with D3 dispersion. The slab is Al32Co32, with its lowest 32 atoms held, in a cell of 0.91 nm² by 25 Å, with a dipole correction. Its k-mesh is 2×2 shifted for structures and 3×3 shifted for energies, which are extrapolated from a Gaussian smearing of 0.2 eV. Each energy had a search for lower electronic states. rev-vdW-DF2's also tested for a magnet, and the other methods have spin only where it found one. In a bond or a structure the slab's atoms are marked (s) and the layer's (l), and z is from the slab's highest atom under the layer alone. Atoms count as bonded within 1.22 times the sum of their covalent radii plus 0.1 Å, and hollows of different stacking aren't told apart. Wavenumbers are with the slab held still, so by the reduced mass the stretch of a bond to one of its atoms is too low, by up to about half where that atom is much the lighter. The layer is held still too, so the stretch of a heavy atom's bond to one of its light atoms can be several times too low. The layer serves as the surface. Its atoms stay near their places in the lowest arrangement found in which all touch the slab, and none of the slab's moves by over about 1.8 Å. Each energy is taken against that layer alone. Whatever the equation names is added to the whole layer. Whether such a layer would form, or last at a process's temperature, isn't tested here. Each reactant and product is at its lowest found, in a cell of its own with the whole layer.", "the_layer_alone_in_rev-vdW-DF2": {"copies_by_their_bonds": {"Co to 2 Al and 2 Co": 16}, "contacts_of_bonding_length_between_copies": {"Co–Co": 32}}, "search": "The learned potential PET-MAD began 18 scans and 40 guesses with the bonds half made, and refined the lowest. DFT tried 3 of its lowest paths, and a lower one may exist. Moves between sites are taken to be faster than the step.", "known_errors": ["Against 15 barriers of small molecules on Ru, Rh, Ir and NiAl, derived from measurements (three are those of functionals that match molecular beams, one of them RPBE), the mean absolute error was 0.41 eV (46% of the mean size) in rev-vdW-DF2, 0.50 (55%) in r²SCAN+rVV10, 0.35 (39%) in optB88-vdW and 0.16 (18%) in RPBE. On average rev-vdW-DF2 put the 7 from the gas 0.56 eV (77%) too low, the 5 splittings on the surface 0.29 eV (31%) too low and the 3 recombinations 0.28 eV (22%) too high. In rev-vdW-DF2, 29 differences between them of over 0.2 eV (0.87 on average) were 58% off, and 86% had the right sign. So rev-vdW-DF2 missed our pass mark (0.2 eV and 25%, with differences under 50% off and 85% right in sign). RPBE met it. Trends between faces are barely tested. No measured case had a halogen, a precursor or a large ligand, or was on Mo or a silicide.", "In all 26 whole reactions that were checked against tabulated enthalpies (of metal halides, carbonyls and RuO₄), all four methods put the way from the gaseous precursor to the film too far uphill, by a mean 1.6 to 1.9 eV a molecule (47% to 57% of the mean size). Their spread doesn't show this error, and how it's shared among the steps is unknown.", "That check is of clean faces. Among spectators only two values were checked, water's binding among O on Ru and CO's barrier to burning among O on Rh (with 0.44 of a layer, against the measured 0.5), and the mean absolute error was 0.18 eV (20% of the mean size) in rev-vdW-DF2, 0.33 (37%) in r²SCAN+rVV10, 0.18 (21%) in optB88-vdW and 0.27 (30%) in RPBE. These are too few for a pass.", "A lower arrangement may exist. A fragment that is no step's reactant has seldom had such a start.", "Of 161 random states and tops on covered faces, a search twice as long from another seed found one lower by over 0.1 eV for 29 (18%), by 1.12 eV at most, and only a higher one for 25. It found one for 1 of the 2 that had none.", "In 14 random cases with no spin in the narrower cells, VASP's r²SCAN+rVV10 gave the saddles' heights over their two ends within 0.008 eV of this program's on average (1.0% of their mean size), and 0.04 eV at worst."], "outcome": "The top is a saddle that was converged on DFT's forces, with a negative curvature along its mode. DFT relaxations from its two sides gave the structures before and after it. Those could stop at 0.05 eV/Å, so either may be a shelf and no true minimum.", "top_above_the_reactants_eV": {"covered": {"rev-vdW-DF2": 0.36, "optB88-vdW": 0.36, "RPBE": 0.59}}, "top_above_the_free_molecule_eV": {"covered": {"rev-vdW-DF2": -4.07, "optB88-vdW": -3.8, "RPBE": -1.47, "range": "2.60 eV, 84% of their mean size (0.27 eV without RPBE)", "signs": "agree"}}, "rates": {"about": "By transition-state theory, at kT/h over the highest in free energy of the top and the two sides, with no tunnelling, diffusion or count of equivalent paths. Where two fragments meet, a constant is per site, and is to be multiplied by both coverages. The adsorbate's atoms vibrate harmonically on a rigid slab, with imaginary modes and those under 50 cm⁻¹ raised to that, which understates the entropy of what is loosely bound. They leave out the layer's own vibrations and the entropy of its arrangements. The products apart have no energy here, so no rise to them is counted.", "°C": [200, 300, 400], "forward": {"rev-vdW-DF2_zero_point_change_to_the_top_eV": -0.04, "rev-vdW-DF2_prefactor_over_the_top_at_300_°C_per_s": "7.8e+12", "log10_rate_constant_per_s": {"rev-vdW-DF2": [9.5, 10.1, 10.6], "r²SCAN+rVV10": [11.2, 11.5, 11.8], "optB88-vdW": [9.5, 10.1, 10.5], "RPBE": [7.0, 8.1, 8.8], "range": [4.2, 3.4, 3.0], "range_without_RPBE": [1.7, 1.4, 1.3]}}, "from_the_gas": {"about": "Of an ideal gas that is trapped at every collision, and then either leaves or takes this step, on 15 sites a nm².", "collisions_per_site_and_s_at_10_Pa": [6200.0, 5600.0, 5200.0], "log10_chance_per_collision": {"rev-vdW-DF2": [0.0, 0.0, 0.0], "optB88-vdW": [0.0, 0.0, 0.0], "RPBE": [0.0, 0.0, 0.0], "range": [0.0, 0.0, 0.0], "range_without_RPBE": [0.0, 0.0, 0.0]}}}, "in_rev-vdW-DF2": {"apart": {"Co(CO)4*": "Co to 4 Co; C to 2 Co; O to 1 Co (×3); C to 3 Co (×2)"}, "along_the_path": {"before": {"eV_against_the_top_on_the_structures_mesh": -0.26, "parting_Co1–C6_Å": 1.9, "bonded": "Co to 4 Co; C to 3 Co (×2); O to 2 Co (×2); C to 2 Co; O to 1 Co"}, "top": {"eV_against_the_top_on_the_structures_mesh": 0.0, "parting_Co1–C6_Å": 2.44, "bonded": "Co to 4 Co; C to 4 Co; O to 2 Co (×2); C to 3 Co (×2)"}, "after": {"eV_against_the_top_on_the_structures_mesh": -0.28, "parting_Co1–C6_Å": 3.21, "bonded": "Co to 4 Co; C to 3 Co (×3); O to 2 Co (×2)"}}, "at_the_top": {"bonds_to_the_slab_Å": {"Co1–Co(l)": [2.36, 2.39, 2.4, 2.5], "C2–Co(l)": [1.84, 1.88, 2.11, 2.36], "O3–Co(l)": [2.08, 2.14], "C4–Co(l)": [1.9, 1.91, 2.29], "O5–Co(l)": [2.05, 2.09], "C6–Co(l)": [1.81, 2.13, 2.31]}, "own_bonds_Å": {"C2–O3": 1.28, "Co1–C4": 1.89, "C4–O5": 1.29, "C6–O7": 1.19, "Co1–C8": 1.75, "C8–O9": 1.15}, "bader_charge_e": -1.87, "bader_charges_e": {"Co1": 0.46, "C2": 0.24, "O3": -1.06, "C4": 0.23, "O5": -1.07, "C6": 0.57, "O7": -1.05, "C8": 0.91, "O9": -1.09}, "work_function_eV": {"the_layer_alone": 5.24, "with_it": 5.73}, "moment_of_the_cell_μB": {"the_layer_alone": 33.8, "with_it": 30.16}, "wavenumbers_cm-1": "123i 41 55 118 129 142 176 187 202 233 234 254 284 295 369 383 396 399 417 444 495 508 531 1241 1311 1741 2001", "structure_Å": "Co1 0.00 0.00 3.64; C2 -2.26 -0.07 2.88; O3 -3.33 -0.11 3.59; C4 0.32 -1.78 3.09; O5 0.79 -2.91 3.51; C6 -0.73 2.32 3.47; O7 -0.70 2.87 4.53; C8 1.09 0.22 4.98; O9 1.85 0.33 5.84; Co(l) 1.04 1.58 2.19; Co(l) -1.43 1.37 2.10; Co(l) -1.12 -1.25 1.98; Co(l) 1.52 -0.80 1.96; Co(l) -4.08 1.21 2.08; Co(l) -3.63 -1.39 1.97; Co(l) -0.35 -3.68 2.00; Co(l) 2.23 -3.32 2.05; Co(l) -0.15 3.66 1.92"}}, "notes": ["On the clean face's lowest proposed path DFT found no saddle, as it only falls towards the products, so there is no top to compare."], "doubts": ["Some of these results are doubtful; see the notes after them."], "notes_on_the_results": {"doubts": ["Co(CO)4* has a moment, but r²SCAN+rVV10 would make the whole slab a magnet. So that method ran without spin, and its energy includes rev-vdW-DF2's change with spin, of -3.97 eV.", "Co(CO)4* has a moment in RPBE that differs from rev-vdW-DF2's by over 2 μB, so that energy may include the slab's own magnetism.", "In rev-vdW-DF2 1 of 6 starts of Co(CO)4* didn't stay as they were. The lowest of those became Co(CO)3* + CO*, 0.07 eV above the given state, which may be short-lived.", "On PET-MAD 27 of 112 starts of Co(CO)4* broke up, so it may split as it lands. Its state is only the lowest that stayed whole.", "The top has a moment, but r²SCAN+rVV10 would make the whole slab a magnet. So that method ran without spin, and its energy includes rev-vdW-DF2's change with spin, of -3.39 eV.", "The top has a moment in RPBE that differs from rev-vdW-DF2's by over 2 μB, so that energy may include the slab's own magnetism.", "The layer alone has a moment, but r²SCAN+rVV10 would make the whole slab a magnet. So that method ran without spin, and its energy includes rev-vdW-DF2's change with spin, of -5.00 eV.", "The layer alone has a moment in RPBE that differs from rev-vdW-DF2's by over 2 μB, so that energy may include the slab's own magnetism."]}, "run_times": ["a search for a fragment's layers with the learned potential PET-MAD (85 atoms): 2,120 s on 16 vCPUs (AMD EPYC).", "anneals by molecular dynamics, and relaxations with a learned potential, and not DFT (80 atoms): 112 s on one shared H100.", "relaxations with a learned potential, and not DFT (80 atoms): 1 s on one shared H100.", "rev-vdW-DF2 relaxation of a slab in our DFT code, 5 runs (80 atoms): 163 to 210 s each on 16 vCPUs (AMD EPYC).", "rev-vdW-DF2 single point on a slab in our DFT code, with a search for lower electronic states, 6 runs (80 to 89 atoms): 45 to 717 s each on 16 vCPUs (AMD EPYC, Intel Xeon).", "a search for a fragment's poses with the learned potential PET-MAD (89 atoms): 2,521 s on 16 vCPUs (Intel Xeon).", "a search for a step's saddles with the learned potential PET-MAD (89 atoms): 1,360 s on 16 vCPUs (AMD EPYC).", "rev-vdW-DF2 search for a saddle and its ends in our DFT code, with the learned potential PET-MAD choosing the steps (89 atoms): 5,174 s on 16 vCPUs (AMD EPYC).", "r²SCAN+rVV10 single point on a slab in our DFT code, with a search for lower electronic states, 2 runs (80 to 89 atoms): 131 to 191 s each on 16 vCPUs (AMD EPYC, Intel Xeon).", "optB88-vdW single point on a slab in our DFT code, with a search for lower electronic states, 2 runs (80 to 89 atoms): 311 to 712 s each on 16 vCPUs (Intel Xeon).", "RPBE single point on a slab in our DFT code, with a search for lower electronic states, 2 runs (80 to 89 atoms): 169 to 178 s each on 16 vCPUs (AMD EPYC).", "rev-vdW-DF2 force constants of an adsorbate by finite differences in our DFT code, 2 runs (89 atoms): 541 to 2,335 s each on 16 vCPUs (AMD EPYC, Intel Xeon)."]}